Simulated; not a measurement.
{"formula": "Hg2GeS4", "space_group": "I-4", "property": "refractive index and optical absorption", "method": {"name": "r²SCAN by independent particles, moved to HSE06's gap, without excitons, local fields, phonons or spin–orbit coupling", "program": "dft", "known_error": "In our tests on 54 crystals with direct gaps over 1.2 eV, it missed the refractive index measured below the gap by 3% on average, while Abbe numbers were about a quarter too high, and absorption near the edge was often only half the measured."}, "notes": ["The onsets share the error of HSE06's gap. In our tests on 150 semiconductors to which it gave 1 to 4 eV, HSE06 missed the measured gap by 0.3 eV on average, and was up to about 1 eV too narrow in ionic ones.", "The remaining notes are on the crystal's structure and ground state.", "The gap in r²SCAN is typically 20 to 30% too narrow, by our tests."], "caution": "Some of these results are doubtful; see the notes after them.", "structure": {"cell": {"a": 5.512, "c": 11.065}, "sites": [["Hg", "2a", 0, 0, 0], ["Hg", "2c", 0, 0.5, 0.25], ["Ge", "2b", 0, 0, 0.5], ["S", "8g", 0.1949, 0.2496, 0.6258]], "relaxed_in": "r²SCAN", "starting_structure": "a calculated one from the Open Quantum Materials Database"}, "values": {"refractive_index_at_long_wavelengths": 2.62, "electronic_permittivity": 6.86, "refractive_index_at_589_nm": 2.99, "refractive_index_at_589_nm_by_polarisation": {"across c": 3.02, "along c": 2.93}, "birefringence_at_long_wavelengths": 0.064, "birefringence_at_589_nm": 0.083, "abbe_number": null, "onset_of_direct_absorption_at_1_per_μm_eV": 2.04, "onset_above_band_gap_eV": 0.03, "onset_of_direct_absorption_at_10_per_μm_eV": 3.03, "direct_absorption_at_589_nm_per_μm": 2.3, "efficiency_of_an_ideal_solar_cell_0.5_μm_thick_by_direct_absorption_percent": 21.4}, "ground_state": {"method": "r²SCAN", "program": "dft", "energy_above_hull_meV_per_atom": 12, "magnetic_order": "none"}, "notes_on_the_results": {"notes": ["Every transition is moved up by 0.59 eV, which makes the least direct gap 2.01 eV, as in HSE06. That is also its band gap.", "The transition across r²SCAN's least direct gap, at Γ, is allowed: its Kane energy 2|p|²/m is 6.40 eV, as a mean over polarisations (6.5 across c and 6.3 along c). That is summed over the 3 transitions within about 0.03 eV of the lowest.", "The polarisations' onsets lie close together: their spread, from where one reaches 1 per μm to where all do, is 0.02 eV.", "Up to 9 eV, the mean ε₂, smoothed by 0.1 eV, has peaks of 8.2 at 4.0 eV and 7.9 at 7.4 eV.", "Light of 589 nm lies above the direct gap, so the index there is the real part of a complex one, which we haven't tested and which can change fast with the wavelength. The mean index rises by 0.1518 from 656 to 486 nm, for an Abbe number of 13.1, which doesn't count, since the crystal absorbs at or near those wavelengths.", "Sunlight (AM1.5G) offers 14.4 mA/cm² above the band gap of 2.01 eV, of which a film 500 nm thick on a mirror, with no reflection at its front, absorbs 13.6. With only the radiative loss of a perfect absorber with that gap, a film's efficiency would be 21.4%."]}, "run_times": {"this_property": ["HSE06 single point with band energies (7 atoms, 5×5×5 k-mesh, bands at 4 k-points): 35 s on 16 vCPUs (Intel Xeon).", "r²SCAN single point with independent-particle optics (7 atoms, 5×5×5 k-mesh, 71 bands, k·p interpolation between the k-points): 37 s on 4 vCPUs (Intel Xeon).", "r²SCAN single point with independent-particle optics (7 atoms, 5×5×5 k-mesh, 1 k-point for the optics, 11 empty bands): 22 s on 4 vCPUs (Intel Xeon).", "Together these used 13 vCPU-minutes."]}}